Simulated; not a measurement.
{"formula": "CsAuThSe3", "space_group": "Cmcm", "property": "relaxed structure and formation energy", "method": {"name": "r²SCAN+rVV10", "program": "our DFT code"}, "notes": ["A learned potential took the relaxation's first steps, and DFT finished it. No distortion of lower symmetry was looked for, except any that an order of spins or orbitals brings, so the crystal may be unstable against one.", "The values with spin–orbit coupling rest on a further run, with no atom moved. All the others leave it out. In our tests on ThN and ThTe, the coupling raised the formation energy by 0.01 eV per atom in our DFT code, but by 0.06 and 0.03 in VASP.", "The hull is built from a list of measured and predicted phases of these elements, in the same method. Most of those were relaxed by a learned potential and then loosely by DFT, which in a few left the potential's cell as it was.", "In our tests the cohesive energies of 22 transition metals missed by 0.4 eV per atom on average, and a compound carries its elements' errors in proportion.", "In our tests the cohesive energies of Th to Cm missed by up to 1 eV per atom.", "A label such as Se1 counts that element's sites, in the structure's order.", "The formation energy is relative to bcc Cs, fcc Au, fcc Th and trigonal Se.", "Our list of phases has no other structure of this formula, so none was compared.", "Thorium has no stable isotope, so this crystal is radioactive.", "The gap in r²SCAN+rVV10 is typically 20 to 30% too narrow, by our tests."], "structure": {"cell": {"a": 4.277, "b": 15.745, "c": 10.93}, "sites": [["Cs", "4c", 0, 0.2533, 0.25], ["Au", "4c", 0, 0.5403, 0.25], ["Th", "4a", 0, 0, 0], ["Se", "4c", 0, 0.9356, 0.25], ["Se", "8f", 0, 0.3759, 0.546]], "relaxed_in": "r²SCAN+rVV10", "before_relaxation": {"source": "a calculated one from the Open Quantum Materials Database", "space_group": "Cmcm", "cell": {"a": 4.325, "b": 16.219, "c": 11.019}, "sites": [["Cs", "4c", 0, 0.2516, 0.25], ["Au", "4c", 0, 0.5366, 0.25], ["Th", "4a", 0, 0, 0], ["Se", "4c", 0, 0.935, 0.25], ["Se", "8f", 0, 0.3799, 0.5464]]}}, "values": {"formation_energy_eV_per_atom": -1.495, "energy_above_hull_meV_per_atom": 0, "cohesive_energy_eV_per_atom": 4.67, "band_gap_eV": 2.07, "gap_is_direct": true, "least_direct_gap_eV": 2.07, "density_g_per_cm3": 7.21, "volume_Å3_per_atom": 30.67, "magnetic_order": "none", "formation_energy_with_spin_orbit_eV_per_atom": -1.491, "band_gap_with_spin_orbit_eV": 2.01, "least_direct_gap_with_spin_orbit_eV": 2.01, "dimensions_of_bonding": 3, "is_polar": false, "nearest_neighbours_Å": {"Au–Se": 2.59, "Th–Se": 2.91, "Cs–Se": 3.58}, "neighbours": {"Cs": "8 Se (2 at 3.58, 4 at 3.70 and 2 at 3.77 Å)", "Au": "4 Se (2 at 2.59 and 2 at 2.70 Å) [AuSe₄ tetrahedron, angles 105 to 119°]", "Th": "6 Se (2 at 2.91 and 4 at 2.94 Å) [ThSe₆ octahedron, angles 86 to 94°]", "Se1": "2 Au at 2.70 Å, 2 Th at 2.91 Å and 2 Cs at 3.58 Å", "Se2": "1 Au at 2.59 Å, 2 Th at 2.94 Å and 3 Cs (2 at 3.70 and 1 at 3.77 Å)"}, "shortest_distances_of_other_pairs_Å": {"Au–Th": 3.53, "Cs–Au": 3.98}, "lowest_mixture_of_other_formulas": [{"formula": "Cs2Th2Se5", "space_group": "Cmce", "share_of_atoms": 0.375, "formation_energy_eV_per_atom": -1.918, "structure_is_from": "Alexandria"}, {"formula": "CsTh2Se6", "space_group": "Immm", "share_of_atoms": 0.375, "formation_energy_eV_per_atom": -1.708, "structure_is_from": "OQMD"}, {"formula": "CsAuSe", "space_group": "Cmcm", "share_of_atoms": 0.125, "formation_energy_eV_per_atom": -0.857, "structure_is_from": "the Materials Project"}, {"formula": "Au", "share_of_atoms": 0.125}], "energy_above_that_mixture_meV_per_atom": -28}, "notes_on_the_results": {"notes": ["Through its 4 Se, Au shares edges with 4 Th, and corners with 2 Au (Au–Se–Au 105°). Through its 6 Se, Th shares edges with 4 Au and 2 Th, and corners with 2 Th (Th–Se–Th 139°). That count leaves out Cs.", "No moments survive from a start with parallel spins.", "The band gap is direct, at Γ."], "on_the_method": {"known_error": "On compounds with a large volume per atom in our tests, it missed measured formation enthalpies by 0.06 eV per atom and volumes by 1.7% on average. Its competing phases and elements may have used any of our builds. Put on one zero, their energies agreed within 0.13 meV per atom in nine of ten, but about one magnetic run in fifty ended in another state."}}, "run_times": {"relaxation_and_ground_state": ["The learned potential PET-MAD, first guess at the structure, which DFT may not use (12 atoms): 14 s on 4 vCPUs (AMD EPYC).", "Our DFT code, r²SCAN+rVV10 single point, 3 runs (12 atoms): from 9 s (20 k-points) to 48 s (48 k-points, spin-polarised) on 4 vCPUs (Intel Xeon), summing to 74 s.", "Our DFT code, r²SCAN+rVV10 relaxation (12 atoms, 48 k-points, 6 steps): 18 s on 16 vCPUs (Intel Xeon).", "Our DFT code, r²SCAN+rVV10 single point with band energies (12 atoms, 48 k-points, bands at 49 k-points): 9 s on 16 vCPUs (AMD EPYC).", "Our DFT code, r²SCAN+rVV10 single point with band energies (12 atoms, 48 k-points, bands at 8 k-points): 12 s on 4 vCPUs (Intel Xeon).", "Our DFT code, r²SCAN+rVV10+SOC single point with band energies (12 atoms, 20 k-points, bands at 8 k-points): 26 s on 16 vCPUs (Intel Xeon).", "Together these used 21 vCPU-minutes."]}}